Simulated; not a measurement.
{"formula": "Sr2ZrIrO6", "space_group": "Fm-3m", "property": "magnetic moments under pressure", "method": {"name": "r²SCAN, from cells of slightly less and more volume with the shape and atoms relaxed, at 0 K", "program": "The DFT code (and the DFT code for the ground state's spin–orbit coupling)", "known_error": "In our tests of r²SCAN on three strongly magnetic metals, the net moment's fall with pressure was within 12% of the measured one in two of them, but three times too small in YFe₂, and in 29 crystals whose d ln m/d ln V was 1 or more, another meta-GGA found no magnetic order in half, and typically differed by a factor of two in the rest."}, "notes": ["The values leave out spin–orbit coupling.", "The remaining notes are on the crystal's structure and ground state.", "Without a U, r²SCAN can turn an insulating oxide or halide with moments into a metal.", "The magnetic orders were compared without spin–orbit coupling, which is strong on Ir, and can change which is lowest.", "r²SCAN can give a metal moments that are too large, or that the real one lacks, and can choose the wrong order."], "caution": "The crystal's structure or ground state is in some doubt; see the notes after the results.", "values": {"log_moment_slope_with_log_volume": null, "hydrostatic_bulk_modulus_GPa": 185}, "structure": {"cell": {"a": 8.074}, "sites": [["Sr", "8c", 0.25, 0.25, 0.25], ["Zr", "4a", 0, 0, 0], ["Ir", "4b", 0.5, 0.5, 0.5], ["O", "24e", 0.2547, 0, 0]], "relaxed_in": "r²SCAN", "starting_structure": "a calculated one from the Alexandria database"}, "ground_state": {"method": "r²SCAN", "program": "The DFT code, and the DFT code for spin–orbit coupling, in r²SCAN's locally collinear form", "energy_above_hull_meV_per_atom": 10, "magnetic_order": "ferromagnetic"}, "notes_on_the_results": {"notes": ["With 2% less and more volume (steps of 0.02 in ln V), and the shape and atoms relaxed, in the same magnetic order, the pressure changes by +3.86 and −3.53 GPa, which is a bulk modulus of 185 GPa.", "The remaining notes are on the crystal's structure and ground state.", "The crystal lies 10 meV per atom above another structure of this formula, one built by analogy with a form of Sr₂LuIrO₆, in space group P2_1/c.", "The Ir ions lie on a symmetry axis and, by a rough count from the net moment, may have their d level partly filled. Uniform strains that split it led to no clearly lower state, but no run started from a Jahn–Teller distortion that alternates from ion to ion. So r²SCAN could have missed a gap that needs such a distortion, or an order of the orbitals or charges.", "Spin–orbit coupling takes the ground state's density of states at the Fermi level from 0.30 to 0.24 per eV per atom.", "Spin–orbit coupling takes the ground state's largest spin moment from 0.46 to 0.24 μB.", "The run with the coupling was started afresh, and also from larger moments. The starts ended within 0.1 meV per atom of each other, and the first is given.", "With spin–orbit coupling, Ir's spin density can point many ways within each atom, and r²SCAN has no unique form for that. The run with it takes the locally collinear form, which follows the spin's direction at each point. The gap and Ir's spin can depend strongly on that choice, and on the code. The projected form, which is the DFT code's default and takes only the spin along one axis, tends to give narrower gaps, and the multicollinear form wider ones. None is known to be the most accurate."]}, "run_times": {"this_property": ["r²SCAN relaxation in a fixed cell, 3 runs (10 atoms, 9×9×9 k-mesh, spin-polarised): from 4 s (1 step) to 9 s (2 steps) on 16 vCPUs, summing to 17 s."]}}